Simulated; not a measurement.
{"formula": "DyCoO3", "space_group": "Pnma", "property": "effective masses", "method": {"name": "r²SCAN+U without spin–orbit coupling or phonons, as the bare bands' conductivity masses, averaged over each edge's carriers at 300 K", "program": "Our DFT code and BoltzTraP2 26.3.1"}, "notes": ["A carrier's mass is the harmonic mean over directions.", "The distance to the next band is the least at one k-point, among the states within 0.1 eV of the edge.", "Real 4f levels, which are left out, can lie within the gap, and then take the place of a band edge.", "Coordinates of k are in the reciprocal axes of the conventional cell.", "The remaining notes are on the crystal's structure and ground state.", "Dy is calculated as trivalent, with its 4f electrons held in the core, so their moment and levels are left out. Its PAW file is pslibrary's, regenerated with an added f projector that was set by agreement with VASP.", "In a compound of low-spin Fe, Co or Ni without moments, the gap in r²SCAN+U can be too wide as well as too narrow."], "caution": "Some of these results are doubtful; see the notes after them.", "structure": {"cell": {"a": 5.402, "b": 7.362, "c": 5.132}, "sites": [["Dy", "4c", 0.0687, 0.25, 0.4818], ["Co", "4a", 0, 0, 0], ["O", "4c", 0.4749, 0.25, 0.5963], ["O", "8d", 0.2004, 0.5489, 0.6955]], "relaxed_in": "r²SCAN+U (U = 2.3 eV on Co)", "starting_structure": "a measured one from the Crystallography Open Database"}, "values": {"electron_mass_mₑ": 1.4, "electron_masses_by_direction_mₑ": {"along c": 0.94, "along a": 0.95, "along b": 9.8}, "electron_density_of_states_mass_mₑ": 3.0, "effective_density_of_conduction_states_at_300_K_per_cm3": 1.3e+20, "conduction_bottom_at": "Γ", "distance_to_the_next_conduction_band_eV": 0.0, "hole_mass_mₑ": 6.2, "hole_masses_by_direction_mₑ": {"along b": 5.2, "along a": 5.4, "along c": 9.4}, "hole_density_of_states_mass_mₑ": 21, "effective_density_of_valence_states_at_300_K_per_cm3": 2.3e+21, "valence_top_at": "near k = (0, 0.25, 0.2)", "distance_to_the_next_valence_band_eV": 0.0}, "ground_state": {"method": "r²SCAN+U", "program": "our DFT code", "energy_above_hull_meV_per_atom": 0, "magnetic_order_without_4f_moments": "none"}, "notes_on_the_results": {"notes": ["The remaining notes are on the crystal's structure and ground state.", "Learned potentials relaxed some other structures of this formula and put them higher, and DFT didn't calculate them, so one may still be lower."], "on_the_method": {"known_error": "We have no test on bands as narrow as its holes', whose masses depend strongly on the functional and the U, and whose real carriers often hop as small polarons."}}, "run_times": {"this_property": ["Our DFT code, r²SCAN+U single point with band energies, 6 runs (20 atoms, 200 k-points): from 10 s (bands at 13 k-points) to 28 s (bands at 320 k-points) on 16 vCPUs, summing to 1.9 min.", "Our DFT code, r²SCAN+U single point with band energies (20 atoms, 200 k-points, bands at 1 k-point): 22 s on 4 vCPUs (AMD EPYC).", "BoltzTraP2, band interpolation and Boltzmann transport (20 atoms, 11 bands, 566 irreducible k-points): 27 s on 4 vCPUs (AMD EPYC).", "Together these used 34 vCPU-minutes."]}}